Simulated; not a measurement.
{"formula": "Pd2SnBi", "space_group": "Pbcm", "property": "electric field gradients and quadrupole couplings", "method": {"name": "r²SCAN", "program": "our DFT code", "known_error": "In our tests on 74 crystals, 83 quadrupole couplings of various elements lay typically 10% from the measured ones, and within 25% four times in five, though small ones can be far off."}, "notes": ["The gradients are for atoms at rest. Vzz is the tensor's principal value of largest size. A coupling is the size of eQVzz/h, for the isotope's tabulated quadrupole moment Q (Stone, IAEA, INDC(NDS)-0833, 2021, and for Bi arXiv:2503.19488). A site's number counts its element's sites in the structure's order. The gradients are calculated with harder PAW data than usual, which can change the gradients at elements other than Bi by about a tenth.", "Spin–orbit coupling is left out, which can move the gradients at and beside Sn and Bi. In our tests it moved some heavy elements' by next to nothing, and Bi's in Bi₂Se₃ by over half."], "caution": "Some of these results are doubtful; see the notes after them.", "structure": {"cell": {"a": 8.344, "b": 7.215, "c": 5.674}, "sites": [["Pd", "4c", 0.1105, 0.25, 0], ["Pd", "4c", 0.6392, 0.25, 0], ["Sn", "4d", 0.1243, 0.5786, 0.25], ["Bi", "4d", 0.3733, 0.0869, 0.25]], "relaxed_in": "r²SCAN", "starting_structure": "a calculated one from the Alexandria database"}, "values": {"sites": {"Pd1": {"Vzz_1e21_V_per_m2": -6.4, "asymmetry": 0.02, "isotope": "105Pd", "quadrupole_coupling_size_MHz": 102, "highest_NQR_line_MHz": 30.6}, "Pd2": {"Vzz_1e21_V_per_m2": -6.52, "asymmetry": 0.15, "isotope": "105Pd", "quadrupole_coupling_size_MHz": 104, "highest_NQR_line_MHz": 31.1}, "Sn": {"Vzz_1e21_V_per_m2": 5.56, "asymmetry": 0.55}, "Bi": {"Vzz_1e21_V_per_m2": -7.16, "asymmetry": 0.84, "Vzz_axis": "at 34° to its shortest bond (to Pd)", "isotope": "209Bi", "quadrupole_coupling_size_MHz": 73.1, "highest_NQR_line_MHz": 11.5}}}, "ground_state": {"method": "r²SCAN", "program": "our DFT code", "energy_above_hull_meV_per_atom": 18, "magnetic_order": "none"}, "notes_on_the_results": {"notes": ["At Bi, a coarser mesh of k-points changes the gradient by 13%.", "By Löwdin's projections, Bi's p orbital along the axis of Vzz holds 1.06 electrons, and the two across it 1.05 each on average. These counts move charge from anions to cations, so they compare only between sites with like neighbours, and to about 0.03 electron. In our tests an imbalance of under 0.2 electron followed the gradient poorly.", "The gradient at Pd1 and Pd2 is what is left of large parts that cancel. In our repeats of gradients over 0.3 × 10²¹ V/m² that passed our other checks, our DFT code's and VASP's sizes differed by over a quarter at 3 of 36 sites of Pd and 12 of 55 of Pt.", "At Pd1, Pd2 and Sn, a coarser mesh of k-points may change the gradient by up to a quarter, or by 0.04 × 10²¹ V/m² where it is small.", "Where the asymmetry is near 1, Vzz's sign and axis say little."]}, "run_times": {"this_property": ["Our DFT code, r²SCAN single point with electric field gradients, 2 runs (16 atoms, 800 eV cutoff): 44 s (280 k-points) and 72 s (588 k-points) on 16 vCPUs (Intel Xeon).", "Our DFT code, r²SCAN single point (16 atoms, 280 k-points): 32 s on 16 vCPUs (Intel Xeon).", "Together these used 39 vCPU-minutes."]}}